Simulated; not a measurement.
{"formula": "MoSi2", "space_group": "I4/mmm", "property": "surface energy and work function", "of": {"face": "(0 0 1)", "termination": "Si, with Mo at 1.29 Å beneath it as cut"}, "method": {"name": "r²SCAN on a slab", "program": "dft", "known_error": "In our r²SCAN tests, work functions were 0.2 eV too low on average and up to 0.7 (37 faces of 16 crystals), and five elements' mean surface energies within 21% of measurement; compounds' are untested."}, "notes": ["The surface stress is rough: in our test on one face of a metal, it went from 0.8 to 1.9 N/m with the mesh and the thickness.", "The cut breaks 39.0 Si–Si (2.63 Å) and 19.5 Mo–Si (2.62 Å) bonds per nm², for the two new faces together.", "The slab is bare and stoichiometric. A learned potential (PET-OMat) chose its cut and starting positions, from which r²SCAN relaxed it. A reconstruction may have been missed, and no other thickness was tried."], "structure": {"cell": {"a": 3.202, "c": 7.819}, "sites": [["Mo", "2a", 0, 0, 0], ["Si", "4e", 0, 0, 0.3353]], "relaxed_in": "r²SCAN", "starting_structure": "a measured one from the Crystallography Open Database", "slab": {"atoms": 12, "thickness_A": 15.6, "surface_cell": {"a": 3.2, "b": 3.2, "gamma": 90.0}}}, "values": {"surface_energy_J_per_m2": 2.46, "work_function_eV": 4.58, "tensile_surface_stress_averaged_over_directions_N_per_m": 0.0, "outer_atoms_move_out_from_slab_middle_A": {"Si": -0.1}}, "measured": ["Measured on MoSi2 (I4/mmm): work function 4.73 eV."], "ground_state": {"method": "r²SCAN", "program": "dft", "energy_above_hull_meV_per_atom": 0, "magnetic_order": "none"}, "run_times": {"this_property": ["The learned potential PET-OMat, first guess at the structure, which DFT may not use (3 atoms): 10 s on 4 vCPUs (AMD EPYC).", "The learned potential PET-OMat, screening and relaxations of candidate slabs, 3 runs (at most 112 atoms): from 17 s (1 face) to 70 s (12 faces) on 16 vCPUs (AMD EPYC), summing to 1.8 min.", "r²SCAN relaxation in a fixed cell, 3 runs (cell with vacuum): from 12 s (12 atoms, 144 k-points, 4 steps) to 64 s (21 atoms, 64 k-points, 5 steps) on 16 vCPUs, summing to 97 s.", "r²SCAN single point, 2 runs (cell with vacuum): 9 s (15 atoms, 289 k-points) and 27 s (21 atoms, 144 k-points) on 16 vCPUs.", "r²SCAN single point, 4 runs: from 5 s (3 atoms, 17×17×17 k-mesh) to 16 s (3 atoms, 6,358 k-points) on 4 vCPUs (AMD EPYC), summing to 43 s.", "Together these used 67 vCPU-minutes.", "These runs were for 3 cuts of its faces together."]}}